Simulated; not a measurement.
{"formula": "Pt4Ag", "space_group": "I4/mmm", "property": "plasma frequency and Fermi velocity", "method": {"name": "r²SCAN", "program": "The DFT code and BoltzTraP2 26.3.1", "known_error": "In our tests on 28 metals, its plasma frequencies missed the measured ones by 13% in the median and were mostly too high, most of all in the magnets Fe and FeSn, at 1.7 and 2.6 times the measured."}, "notes": ["BoltzTraP2 interpolated the bands from 572 irreducible k-points. The sums over the Fermi surface are at 300 K, without spin–orbit coupling. The plasma frequency is Drude's, unscreened. All electrons are taken to have one mean free path λ, which isn't calculated. Correlations that make electrons heavier are left out.", "These are the figures of the magnetic order that is given, and can change much with that order."], "caution": "The crystal's structure or ground state is in some doubt; see the notes after the results.", "values": {"plasma_frequency_eV": 5.93, "rms_fermi_velocity_1e5_m_per_s": 4.27, "resistivity_times_mean_free_path_1e-16_ohm_m2": 7.42, "lowest_plasma_frequency_eV": 4.65, "highest_plasma_frequency_eV": 6.47, "resistivity_times_mean_free_path_along_best_axis_1e-16_ohm_m2": 6.13, "resistivity_times_mean_free_path_along_worst_axis_1e-16_ohm_m2": 12.9, "spin_polarisation_of_current_percent": 12}, "structure": {"cell": {"a": 2.774, "c": 20.331}, "sites": [["Pt", "4e", 0, 0, 0.2014], ["Pt", "4e", 0, 0, 0.3958], ["Ag", "2a", 0, 0, 0]], "relaxed_in": "r²SCAN", "starting_structure": "a calculated one from the Alexandria database"}, "ground_state": {"method": "r²SCAN", "program": "dft", "energy_above_hull_meV_per_atom": 39, "magnetic_order": "ferromagnetic", "kind_of_order_is_decided_in_this_method": false}, "notes_on_the_results": {"notes": ["The plasma frequency is 6.47 eV in the ab plane and 4.65 along c, with a root mean square of 5.93.", "The resistivity times λ is 6.13 × 10⁻¹⁶ Ω m² in the ab plane and 12.9 along c, with a harmonic mean of 7.42.", "The mean plasma frequency is 4.44 eV for the majority spin and 3.92 eV for the minority spin, which add in squares. In these sums the two spins have 0.46 and 0.70 states per eV and atom, with root-mean-square velocities of 5.09 and 3.63 × 10⁵ m/s. With one relaxation time, the current's spin polarisation is 12%, in favour of the majority spin.", "The remaining notes are on the crystal's structure and ground state.", "Another structure of this formula, one from the Materials Project in space group R-3m, lies 15 meV per atom below the crystal.", "The magnetic order is undecided, since the lowest states are too close to rank with confidence. DFT often gives a metal weak moments that the real one lacks, so this one's may not be real.", "The moments vanish in a run with spin–orbit coupling, so the magnetic order that is given may exist only without it."]}, "run_times": {"this_property": ["r²SCAN single point with band energies (5 atoms, 1,600 k-points, bands at 119 k-points, spin-polarised): 56 s on 4 vCPUs (Intel Xeon).", "r²SCAN single point with band energies, 4 runs (5 atoms, 1,600 k-points, spin-polarised): from 10 s to 21 s (both of those: bands at 320 k-points) on 16 vCPUs, summing to 65 s.", "BoltzTraP2, band interpolation and Boltzmann transport, 3 runs (5 atoms, 24 bands): from 37 s (119 irreducible k-points) to 47 s (572 irreducible k-points) on 4 vCPUs (Intel Xeon), summing to 2.1 min.", "Together these used 29 vCPU-minutes."]}}